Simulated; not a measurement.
{"series": "Single impacts of O at 25 eV on a monolayer of MoS₂, along the normal", "what_changes": "the aim", "about": "These values are gathered from the members' own records, and the series may have further members that aren't given here. A pair of members is compared in the methods that have both. The methods disagree on it if two put it in opposite orders, each by more than any stated margin, and it's otherwise too close to tell if one is within that margin. Signs are counted likewise. A percentage is null where the mean size is within the margin. Agreement between methods doesn't show that they're right.", "quantities": [{"quantity": "the share of its energy that the projectile takes away, in %", "methods_and_checks": ["Each value is from one trajectory of a neutral atom into a slab at rest, by Born–Oppenheimer dynamics in VASP in the functional that is named. It hasn't been checked against measurements. The periodic cells are small, which can change what leaves and the damage. Such cells were tested against much larger ones with Ar, on a learned potential. Where either cell lost an atom off its top, both lost as many in about 70%. The counts of broken bonds differed by 28% of their mean. Bonds are judged by distance."], "members": [{"member": "a point 0.1 Å from the highest Mo atom", "note": "In r²SCAN: The O is reflected, and keeps 7.10 eV (28.4% of its energy). Nothing else leaves within 699 fs. No bond is left broken or new. Its own record lists a doubt.", "r²SCAN": 28.4}, {"member": "point 1 of an evenly scattered sequence", "note": "In r²SCAN: The O goes right through the slab, and keeps 18.08 eV (72.3% of its energy). Nothing else leaves within 203 fs. No bond is left broken or new. Its own record lists a doubt.", "r²SCAN": 72.3}]}, {"quantity": "the greatest kinetic energy of any of the slab's atoms, in eV", "methods_and_checks": ["Each value is from one trajectory of a neutral atom into a slab at rest, by Born–Oppenheimer dynamics in VASP in the functional that is named. It hasn't been checked against measurements."], "members": [{"member": "a point 0.1 Å from the highest Mo atom", "note": "Its own record lists a doubt.", "r²SCAN": 9.48}, {"member": "point 1 of an evenly scattered sequence", "note": "Its own record lists a doubt.", "r²SCAN": 1.76}]}, {"quantity": "the potential energy at the step with the greatest force on the projectile, in eV", "methods_and_checks": ["Single points in VASP on structures from one r²SCAN trajectory for each member, counted from the slab at rest and the projectile far away. All the methods share those structures, and what an impact leaves is partly chance, so their agreement doesn't make a jump between members a trend. No such energy has been checked against a measurement."], "members": [{"member": "a point 0.1 Å from the highest Mo atom", "note": "Its own record lists a doubt.", "r²SCAN": 20.02, "r²SCAN+rVV10": 19.91, "PBEsol": 18.64, "RPBE": 20.35}, {"member": "point 1 of an evenly scattered sequence", "note": "Its own record lists a doubt.", "r²SCAN": 4.13, "r²SCAN+rVV10": 3.99, "PBEsol": 3.0, "RPBE": 4.62}], "agreement": {"margin": 0.2, "all methods": {"on_each_member's_sign": {"agree": 2, "disagree": 0}, "on_each_pair's_order": {"agree": 1, "disagree": 0}}, "r²SCAN+rVV10 against r²SCAN": {"on_each_member's_sign": {"agree": 2, "disagree": 0}, "on_each_pair's_order": {"agree": 1, "disagree": 0}, "mean_difference": -0.125, "mean_absolute_difference_as_percent_of_the_mean_size": 1.0, "mean_absolute_difference_in_changes_between_members_as_percent_of_their_mean_size": 0.2}, "PBEsol against r²SCAN": {"on_each_member's_sign": {"agree": 2, "disagree": 0}, "on_each_pair's_order": {"agree": 1, "disagree": 0}, "mean_difference": -1.25, "mean_absolute_difference_as_percent_of_the_mean_size": 10.4, "mean_absolute_difference_in_changes_between_members_as_percent_of_their_mean_size": 1.6}, "RPBE against r²SCAN": {"on_each_member's_sign": {"agree": 2, "disagree": 0}, "on_each_pair's_order": {"agree": 1, "disagree": 0}, "mean_difference": 0.41, "mean_absolute_difference_as_percent_of_the_mean_size": 3.4, "mean_absolute_difference_in_changes_between_members_as_percent_of_their_mean_size": 1.0}}}]}